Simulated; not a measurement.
{"material": "amorphous SiO₂/largely crystalline HfO₂ with an oxide layer of 75% B and 25% Ce", "family": "dipole layers between amorphous silica and largely crystalline hafnia", "design": {"dopant": "B", "codopant": "Ce", "share": 25}, "added_cations_1e14_per_cm2": {"B": 5.44, "Ce": 1.81}, "method": "Learned potentials made this structure. NEP89 quenched the two films, and PET-MAD relaxed them, and then, with every mass set to 25 u, melted the middle of the stack at 5000 K, held it at 3200 K for 4.5 ps, cooled it to 1400 K in 9 ps and then to 100 K, and relaxed it. r²SCAN at 500 eV (PAW, Γ point, dipole correction) then relaxed it for up to 12 steps, towards 0.12 eV/Å. Atoms tagged 0 stayed where the potentials put them, and those tagged 2 moved as one body. The undoped stacks' and crystalline oxides' values were calculated beforehand in the DFT code, with the same PAW files. A threshold shift is the vacuum step of a blank, which is the same stack with a layer of HfO₂, less this stack's.", "check_against_measurements": "This method missed its check: for six elements, differences between mean shifts were 0.32 V off, where 0.25 was allowed and predicting no change gives 0.44. That supports a large change's direction, and not its size. The other quantities are unchecked. No measured shift was compared for B. No measured shift was compared for Ce.", "limits": "There is no silicon channel, gate metal or fixed charge, and the layer was put at the interface by hand. The potentials have no explicit long-range electrostatics. PET-MAD's energies favour large dipoles more than r²SCAN's do, so it probably exaggerates differences between layers. The slab's free faces can set its gap. The melt's height is fixed by an assumed volume for each oxide, which the added thickness mostly repeats.", "note": "This is one small glass. Its step scatters from glass to glass by 0.6 to 1.2 V, depending on the layer, so only the mean of many is a prediction. A state's shares are as the DFT code divides it among the atoms, and another division would give other shares.", "zero_of_the_shifts": "The blank only adds HfO₂ to HfO₂, which should shift nothing, yet its vacuum step lies 0.26 ± 0.05 V from that of the stack with no layer, for an unknown cause. So the zero of these shifts is unsure by about that much, and those from the blank were mostly more negative than the measured ones.", "threshold_shift_of_all_cells_V": {"mean": -0.508, "standard_error": 0.073, "cells": 122, "mean_from_the_stack_with_no_layer": -0.241}, "r2SCAN": {"vacuum_step_hafnia_less_silica_eV": 0.112, "slab_gap_eV": 1.291, "highest_filled_state_shares": {"Si": 0.0, "O": 0.91, "Hf": 0.03, "B": 0.0, "Ce": 0.06}, "lowest_empty_state_shares": {"Si": 0.0, "O": 0.03, "Hf": 0.0, "B": 0.0, "Ce": 0.96}, "threshold_shift_V": -2.194, "largest_force_left_eV_per_angstrom": 0.563, "dopants": {"B": {"effective_coordination_number": 2.97, "oxygen_bond_angstrom": 1.373, "share_of_its_oxygens_on_Si": 0.35, "share_of_its_oxygens_on_Hf": 0.47}, "Ce": {"effective_coordination_number": 4.75, "oxygen_bond_angstrom": 2.217, "share_of_its_oxygens_on_Si": 0.0, "share_of_its_oxygens_on_Hf": 0.83}}, "Si_O_Si_bridges": 43, "oxygens_on_one_Si": 9, "O_O_bonds": 0}, "structure_from_the_learned_potentials": {"cell_angstrom": [10.5, 10.5, 29.0], "elements": "Si Si Si O O Si O Si O O O O O Si O Si O Si O O O Si O O Si O O O O O Si Si Si O Si Si O Si O O O O Si O Si O O O O O Si Si O O O Si Si O O O Si O O Si O O O O O O O O Hf O O O Hf O O O O O O O O O O O Hf Hf O O O O Hf O Hf Hf Hf Hf Hf O O O O Hf O Hf O Hf Hf O O O O Hf O O Hf O Hf Hf Hf O O Hf Hf O Hf Hf O O O O Hf O O O O O O O O O B O B O O O O O B Ce B O O Ce O O O O O B B", "tags": "100000100111101010100010000011111100110000011010001111111110111101101000122212212212222111111221112121211212122211211122211221112212212111221221111111111111111111111", "positions_angstrom": [[2.459, 6.186, 11.28], [4.351, 6.326, 8.872], [2.448, 8.462, 8.023], [2.838, 4.144, 6.183], [7.627, 9.33, 5.325], [5.653, 1.527, 7.772], [5.269, 0.604, 9.055], [7.677, 0.293, 6.019], [6.146, 0.677, 6.453], [2.589, 2.345, 12.354], [7.22, 3.39, 11.072], [3.785, 6.226, 10.379], [9.536, 2.847, 12.199], [7.079, 5.138, 6.125], [7.445, 8.556, 11.466], [1.261, 4.443, 6.433], [1.363, 3.16, 10.285], [0.442, 7.311, 6.374], [3.958, 9.498, 10.96], [1.574, 8.473, 6.639], [0.241, 3.421, 5.631], [9.214, 2.897, 5.948], [9.512, 4.198, 9.956], [8.537, 1.519, 5.289], [8.112, 7.9, 5.955], [5.745, 7.101, 8.713], [7.882, 7.853, 7.576], [10.353, 6.924, 7.824], [2.994, 1.264, 9.968], [10.318, 9.366, 13.215], [0.289, 7.288, 9.376], [8.431, 7.277, 11.25], [8.759, 2.985, 10.794], [9.794, 7.79, 10.492], [7.291, 6.694, 8.565], [4.309, 4.074, 6.861], [2.224, 7.638, 11.889], [6.257, 3.527, 12.392], [3.362, 9.729, 8.371], [4.557, 2.524, 7.174], [8.149, 4.062, 5.564], [8.451, 0.153, 7.437], [8.473, 1.536, 8.306], [7.827, 8.218, 16.422], [3.918, 10.492, 9.677], [7.405, 5.312, 7.717], [1.444, 8.378, 9.288], [3.285, 7.091, 7.937], [7.002, 2.208, 8.375], [9.685, 7.836, 5.521], [3.262, 8.862, 12.312], [9.527, 2.112, 13.664], [7.825, 6.403, 10.026], [8.611, 6.454, 12.583], [0.431, 1.314, 13.815], [0.858, 0.034, 12.886], [1.915, 1.824, 11.0], [8.931, 1.623, 9.875], [0.857, 0.654, 11.353], [4.376, 4.826, 8.296], [3.346, 3.685, 12.816], [7.569, 8.528, 13.852], [9.248, 3.195, 14.812], [0.556, 4.301, 9.571], [0.984, 4.418, 8.052], [1.084, 5.882, 10.145], [4.414, 8.205, 13.228], [9.368, 2.627, 7.546], [2.38, 9.973, 13.079], [7.318, 6.586, 5.391], [1.026, 5.926, 5.795], [5.529, 4.662, 5.936], [1.494, 10.012, 19.561], [3.859, 6.422, 21.889], [6.346, 1.175, 23.648], [3.859, 9.921, 21.89], [6.709, 2.918, 19.423], [6.389, 6.422, 21.691], [1.142, 6.418, 21.712], [4.999, 3.025, 18.197], [6.346, 4.673, 23.645], [3.547, 1.168, 23.709], [0.171, 6.479, 17.978], [8.786, 8.169, 23.711], [1.101, 4.668, 23.668], [6.346, 8.178, 23.641], [9.116, 2.915, 21.897], [8.323, 0.988, 13.526], [6.753, 9.982, 19.631], [4.097, 8.138, 18.478], [5.32, 8.264, 20.073], [2.503, 4.574, 19.49], [2.808, 6.607, 17.955], [6.388, 9.928, 21.687], [2.398, 6.419, 23.292], [3.529, 3.606, 14.388], [1.34, 6.403, 19.62], [7.344, 6.326, 14.214], [10.234, 1.166, 22.191], [9.253, 9.224, 14.915], [7.639, 9.92, 23.276], [2.567, 8.201, 19.862], [1.143, 9.92, 21.711], [10.439, 8.056, 15.981], [3.104, 4.381, 16.542], [2.398, 2.917, 23.291], [7.73, 4.636, 19.468], [10.231, 4.666, 22.194], [0.217, 9.836, 18.089], [7.639, 6.419, 23.278], [2.398, 9.919, 23.292], [9.115, 9.917, 21.895], [0.025, 8.137, 20.007], [3.155, 9.861, 18.003], [6.391, 2.918, 21.689], [1.066, 3.047, 19.594], [0.07, 4.748, 20.148], [3.144, 7.263, 15.029], [7.639, 2.916, 23.278], [3.546, 8.169, 23.708], [4.977, 4.671, 22.172], [4.083, 4.839, 18.305], [6.729, 6.27, 19.651], [1.143, 2.913, 21.709], [3.862, 2.92, 21.893], [9.572, 8.178, 18.087], [3.943, 1.245, 18.022], [7.788, 1.186, 19.856], [4.976, 8.173, 22.17], [4.978, 1.171, 22.171], [5.38, 6.426, 18.116], [1.102, 8.17, 23.669], [8.785, 4.666, 23.709], [0.252, 2.897, 17.837], [10.232, 8.169, 22.194], [7.901, 7.875, 19.312], [0.104, 1.182, 20.063], [8.626, 5.432, 15.397], [1.102, 1.17, 23.668], [8.788, 1.165, 23.71], [2.446, 5.0, 12.342], [9.116, 6.418, 21.899], [3.545, 4.67, 23.706], [7.594, 2.556, 17.672], [9.594, 4.517, 15.086], [2.497, 1.494, 19.289], [7.157, 9.114, 12.68], [3.439, 2.038, 16.239], [5.21, 4.724, 20.092], [6.718, 4.678, 13.377], [6.229, 2.077, 13.116], [7.989, 9.927, 17.939], [4.353, 7.403, 14.393], [1.477, 6.375, 16.032], [7.006, 0.974, 13.128], [0.406, 4.881, 15.003], [4.718, 3.824, 11.969], [9.274, 1.404, 17.777], [6.479, 10.303, 12.694], [5.489, 6.804, 14.792], [5.237, 0.848, 19.673], [5.83, 9.246, 17.629], [9.293, 0.367, 15.859], [3.339, 3.291, 15.726], [7.132, 9.076, 17.209]]}, "structure_after_r2SCAN": {"cell_angstrom": [10.5, 10.5, 29.0], "elements": "Si Si Si O O Si O Si O O O O O Si O Si O Si O O O Si O O Si O O O O O Si Si Si O Si Si O Si O O O O Si O Si O O O O O Si Si O O O Si Si O O O Si O O Si O O O O O O O O Hf O O O Hf O O O O O O O O O O O Hf Hf O O O O Hf O Hf Hf Hf Hf Hf O O O O Hf O Hf O Hf Hf O O O O Hf O O Hf O Hf Hf Hf O O Hf Hf O Hf Hf O O O O Hf O O O O O O O O O B O B O O O O O B Ce B O O Ce O O O O O B B", "tags": "100000100111101010100010000011111100110000011010001111111110111101101000122212212212222111111221112121211212122211211122211221112212212111221221111111111111111111111", "positions_angstrom": [[2.483, 6.222, 11.31], [4.351, 6.326, 8.872], [2.448, 8.462, 8.023], [2.838, 4.144, 6.183], [7.627, 9.33, 5.325], [5.653, 1.527, 7.772], [5.284, 0.591, 9.038], [7.677, 0.293, 6.019], [6.146, 0.677, 6.453], [2.752, 2.404, 12.341], [7.247, 3.414, 11.079], [3.786, 6.237, 10.376], [9.54, 2.827, 12.215], [7.079, 5.138, 6.125], [7.461, 8.593, 11.403], [1.261, 4.443, 6.433], [1.421, 3.219, 10.321], [0.442, 7.311, 6.374], [3.962, 9.539, 10.937], [1.574, 8.473, 6.639], [0.241, 3.421, 5.631], [9.214, 2.897, 5.948], [9.542, 4.196, 9.968], [8.537, 1.519, 5.289], [8.112, 7.9, 5.955], [5.745, 7.101, 8.713], [7.882, 7.853, 7.576], [10.353, 6.924, 7.824], [3.022, 1.318, 9.918], [10.428, 9.514, 13.35], [0.302, 7.304, 9.368], [8.464, 7.331, 11.201], [8.78, 2.987, 10.808], [9.805, 7.868, 10.438], [7.291, 6.694, 8.565], [4.309, 4.074, 6.861], [2.265, 7.687, 11.9], [6.366, 3.611, 12.451], [3.362, 9.729, 8.371], [4.557, 2.524, 7.174], [8.149, 4.062, 5.564], [8.451, 0.153, 7.437], [8.473, 1.536, 8.306], [7.668, 8.91, 16.223], [3.92, 10.518, 9.658], [7.405, 5.312, 7.717], [1.459, 8.384, 9.288], [3.285, 7.091, 7.937], [7.002, 2.208, 8.375], [9.685, 7.836, 5.521], [3.316, 8.915, 12.31], [9.675, 2.242, 13.752], [7.859, 6.418, 10.007], [8.726, 6.485, 12.497], [0.616, 1.497, 13.799], [0.974, 0.141, 12.952], [2.011, 1.886, 11.021], [8.941, 1.63, 9.871], [0.97, 0.709, 11.393], [4.376, 4.826, 8.296], [3.423, 3.759, 12.9], [7.823, 8.614, 13.744], [9.513, 3.456, 14.778], [0.582, 4.319, 9.586], [0.984, 4.418, 8.052], [1.097, 5.911, 10.152], [4.532, 8.264, 13.138], [9.368, 2.627, 7.546], [2.49, 10.038, 13.112], [7.318, 6.586, 5.391], [1.026, 5.926, 5.795], [5.529, 4.662, 5.936], [2.079, 10.398, 19.723], [4.513, 6.785, 22.049], [7.0, 1.539, 23.808], [4.513, 10.284, 22.051], [7.276, 3.271, 19.546], [7.043, 6.785, 21.852], [1.796, 6.781, 21.873], [5.571, 3.376, 18.29], [7.0, 5.036, 23.806], [4.201, 1.531, 23.869], [0.729, 6.833, 18.19], [9.44, 8.533, 23.872], [1.755, 5.032, 23.829], [7.0, 8.542, 23.802], [9.77, 3.278, 22.057], [8.457, 1.112, 13.802], [7.333, 10.378, 19.816], [4.623, 8.508, 18.671], [5.92, 8.63, 20.217], [3.1, 4.921, 19.56], [3.348, 6.973, 18.042], [7.042, 10.292, 21.848], [3.052, 6.782, 23.452], [3.531, 3.702, 14.479], [1.964, 6.724, 19.792], [7.504, 6.471, 14.137], [10.888, 1.53, 22.352], [9.373, 9.487, 15.107], [8.293, 10.283, 23.436], [3.174, 8.518, 20.053], [1.797, 10.283, 21.871], [10.51, 8.311, 16.238], [3.606, 4.696, 16.615], [3.052, 3.281, 23.452], [8.288, 4.996, 19.555], [10.885, 5.03, 22.354], [0.785, 10.204, 18.256], [8.293, 6.783, 23.439], [3.052, 10.282, 23.453], [9.769, 10.281, 22.055], [0.653, 8.52, 20.183], [3.634, 10.212, 18.216], [7.045, 3.281, 21.849], [1.674, 3.375, 19.74], [0.708, 5.105, 20.303], [3.305, 7.45, 15.01], [8.293, 3.279, 23.438], [4.2, 8.532, 23.868], [5.631, 5.035, 22.333], [4.659, 5.188, 18.367], [7.269, 6.613, 19.793], [1.797, 3.276, 21.87], [4.516, 3.284, 22.053], [10.137, 8.562, 18.373], [4.588, 1.539, 18.186], [8.415, 1.533, 19.948], [5.63, 8.536, 22.33], [5.632, 1.534, 22.332], [5.926, 6.818, 18.239], [1.756, 8.534, 23.829], [9.439, 5.029, 23.87], [0.812, 3.239, 18.003], [10.886, 8.532, 22.354], [8.477, 8.196, 19.505], [0.74, 1.53, 20.222], [8.782, 5.663, 15.369], [1.756, 1.534, 23.829], [9.442, 1.529, 23.871], [2.488, 5.037, 12.37], [9.77, 6.782, 22.06], [4.199, 5.034, 23.867], [8.139, 2.86, 17.791], [9.802, 4.773, 15.135], [3.132, 1.868, 19.422], [7.354, 9.218, 12.625], [3.934, 2.326, 16.437], [5.779, 5.088, 20.205], [6.878, 4.792, 13.366], [6.411, 2.193, 13.232], [8.545, 10.133, 18.063], [4.499, 7.521, 14.341], [1.797, 6.586, 16.258], [7.194, 1.092, 13.238], [0.603, 5.169, 15.242], [4.815, 3.92, 12.094], [9.842, 1.715, 17.881], [6.759, 10.456, 12.64], [5.637, 6.919, 14.724], [5.846, 1.313, 19.949], [6.227, 9.977, 17.904], [9.756, 0.651, 15.958], [3.69, 3.534, 15.867], [7.45, 9.647, 17.305]]}, "run_times": ["melt and quench of 2 cells with the learned potential PET-MAD, 64 runs (165 atoms): 2,127 to 4,550 s each on 4 vCPUs (AMD EPYC, Intel Xeon).", "r²SCAN relaxation, 126 runs (165 atoms): 375 to 9,217 s each on 16 vCPUs (AMD EPYC, Intel Xeon).", "HSE06 single point, 3 runs (165 atoms): 893 to 955 s each on 16 vCPUs (Intel Xeon).", "r²SCAN relaxation, with no result as it passed its time limit: 21,604 s on 16 vCPUs (Intel Xeon)."]}